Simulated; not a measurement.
{"step": "CCHCHCHC* → CHCHC* + CHC*", "face": "Ir(100)", "about": "Part of a network of reactions for the thermal atomic layer deposition of Ir on itself. The slab was cut from the crystal at rev-vdW-DF2's lattice (a = 3.859 Å), and is 7.7 Å thick, with its lowest 60% of atoms held. In rev-vdW-DF2 its surface energy is 22% above that of the lowest face that was tried, (111). In rev-vdW-DF2's tests of this slab with Cl, CO and an adatom, a finer k-mesh than the energies' moved an energy of adsorption by up to 0.009 eV (0.5%), a wider cell (where the site was the same) by 0.02 eV (0.9%), and more held layers by 0.06 eV (3.3%), where the percentages are of those energies' mean size. This face is as it was cut. A real clean Ir(100) takes on a denser, nearly hexagonal top layer, which many adsorbates undo, and which wasn't calculated.", "method": "Plane-wave PAW DFT in our DFT code. rev-vdW-DF2 made the structures and vibrations, from starts that learned potentials proposed, and r²SCAN+rVV10, optB88-vdW and RPBE are single points on those structures. optB88-vdW is close kin to rev-vdW-DF2, so their agreement shows little, and RPBE has no dispersion, so it binds large fragments too weakly. A star marks what is adsorbed. Each fragment is alone in its cell on a clean face, where a film that grows is crowded and rough. Energies are electronic, with no zero-point energy unless they say so. The slab is Ir80, with its lowest 48 atoms held, in a cell of 1.19 nm² by 25 Å, with a dipole correction. Its k-mesh is 2×2 shifted for structures and 3×3 shifted for energies, which are extrapolated from a Gaussian smearing of 0.2 eV. Each energy had a search for lower electronic states. rev-vdW-DF2's also tested for a magnet, and the other methods have spin only where it found one. Wavenumbers are with the slab held still, so by the reduced mass the stretch of a bond to one of its atoms is too low, by up to about half where that atom is much the lighter. Reactants and products are each at their lowest found, and apart, from runs that aren't among those timed here. Atoms count as bonded within 1.22 times the sum of their covalent radii plus 0.1 Å, and hollows of different stacking aren't told apart.", "search": "The learned potential PET-MAD began 18 scans and 40 guesses with the bonds half made, and refined the lowest, which it also tried at 24 other places. Another learned potential climbed from 32 copies of the lowest tops. DFT tried 2 of the lowest paths, and a lower one may exist. Moves between sites and conformers are taken to be faster than the step. One calculator jumped between all these structures, which is the likely cause of any warning on its trajectory's energy.", "known_errors": ["Against 15 barriers of small molecules on Ru, Rh, Ir and NiAl, derived from measurements (three are those of functionals that match molecular beams, one of them RPBE), the mean absolute error was 0.41 eV (46% of the mean size) in rev-vdW-DF2, 0.50 (55%) in r²SCAN+rVV10, 0.35 (39%) in optB88-vdW and 0.16 (18%) in RPBE. On average rev-vdW-DF2 put the 7 from the gas 0.56 eV (77%) too low, the 5 splittings on the surface 0.29 eV (31%) too low and the 3 recombinations 0.28 eV (22%) too high. In rev-vdW-DF2, 29 differences between them of over 0.2 eV (0.87 on average) were 58% off, and 86% had the right sign. So rev-vdW-DF2 missed our pass mark (0.2 eV and 25%, with differences under 50% off and 85% right in sign). RPBE met it. Trends between faces are barely tested. No measured case had a halogen, a precursor or a large ligand, or was on Mo or a silicide.", "A random 162 steps were searched again on PET-MAD alone, about three times as hard and from another seed. In rev-vdW-DF2 its top was over 0.1 eV lower (about 14% of a typical barrier) in 24, and that much higher in 11. Only 10 of the lower ones were converged saddles that lead to the products, and those were at most 0.5 eV lower.", "As a test of the program alone, VASP made r²SCAN+rVV10 single points on the same structures for 1099 steps of smaller fragments without spin. Its barriers differed from our DFT code's by a mean 0.004 eV (0.6% of their mean size), and by at most 0.03."], "outcome": "The top is a saddle that was converged on DFT's forces, with a negative curvature along its mode. DFT relaxations from its two sides gave the structures before and after it. Those could stop at 0.05 eV/Å, so either may be a shelf and no true minimum.", "top_above_the_reactants_eV": {"rev-vdW-DF2": 1.18, "r²SCAN+rVV10": 1.25, "optB88-vdW": 1.2, "RPBE": 1.2, "range": "0.07 eV, 6% of their mean size (0.07 eV without RPBE)"}, "reaction_energy_eV": {"rev-vdW-DF2": -0.04, "r²SCAN+rVV10": -0.09, "optB88-vdW": -0.02, "RPBE": -0.06, "range": "0.07 eV, of values near zero (0.07 eV without RPBE)", "signs": "too near zero to tell"}, "rates": {"about": "By transition-state theory, at kT/h over the highest in free energy of the top and the two sides, with no tunnelling, diffusion or count of equivalent paths. Where two fragments meet, a constant is per site, and is to be multiplied by both coverages. The adsorbate's atoms vibrate harmonically on a rigid slab, with imaginary modes and those under 50 cm⁻¹ raised to that, which understates the entropy of what is loosely bound.", "°C": [200, 300, 400], "forward": {"rev-vdW-DF2_zero_point_change_to_the_top_eV": -0.1, "rev-vdW-DF2_prefactor_over_the_top_at_300_°C_per_s": "9.6e+12", "log10_rate_constant_per_s": {"rev-vdW-DF2": [1.4, 3.5, 4.9], "r²SCAN+rVV10": [0.6, 2.8, 4.4], "optB88-vdW": [1.1, 3.3, 4.8], "RPBE": [1.2, 3.3, 4.8], "range": [0.8, 0.7, 0.5], "range_without_RPBE": [0.8, 0.7, 0.5]}}, "backward": {"rev-vdW-DF2_zero_point_change_to_the_top_eV": -0.01, "rev-vdW-DF2_prefactor_over_the_top_at_300_°C_per_s": "6.3e+12", "log10_rate_constant_per_s": {"rev-vdW-DF2": [-0.2, 2.1, 3.7], "r²SCAN+rVV10": [-1.4, 1.1, 2.8], "optB88-vdW": [-0.2, 2.1, 3.7], "RPBE": [-0.5, 1.8, 3.5], "range": [1.2, 1.0, 0.9], "range_without_RPBE": [1.2, 1.0, 0.9]}}}, "in_rev-vdW-DF2": {"apart": {"CCHCHCHC*": "C to 2 Ir (×2); C to 1 Ir (×3)", "CHC*": "C to 2 Ir (×2)", "CHCHC*": "C to 2 Ir (×2); C to 1 Ir"}, "along_the_path": {"before": {"eV_against_the_top_on_the_structures_mesh": -1.19, "parting_C2–C4_Å": 1.45, "bonded": "C to 2 Ir (×2); C to 1 Ir (×3)"}, "top": {"eV_against_the_top_on_the_structures_mesh": 0.0, "parting_C2–C4_Å": 2.04, "bonded": "C to 2 Ir (×3); C to 1 Ir (×2)"}, "after": {"eV_against_the_top_on_the_structures_mesh": -1.06, "parting_C2–C4_Å": 2.94, "bonded": "C to 2 Ir (×4); C to 1 Ir"}}, "at_the_top": {"bonds_to_the_slab_Å": {"C1–Ir(s)": [1.97, 1.99], "C2–Ir(s)": [2.14, 2.25], "C4–Ir(s)": [2.0], "C6–Ir(s)": [2.42], "C8–Ir(s)": [1.93, 2.01]}, "own_bonds_Å": {"C1–C2": 1.41, "C2–H3": 1.09, "C4–H5": 1.09, "C4–C6": 1.42, "C6–H7": 1.1, "C6–C8": 1.44}, "bader_charge_e": -0.76, "bader_charges_e": {"C1": -0.28, "C2": -0.25, "H3": 0.12, "C4": -0.13, "H5": 0.08, "C6": -0.06, "H7": 0.08, "C8": -0.33}, "work_function_eV": {"clean": 5.81, "with_it": 5.05}, "d_band_centre_of_the_bonded_atoms_when_clean_eV": -2.02, "largest_move_of_a_slab_atom_Å": 0.25, "wavenumbers_cm-1": "508i 171 212 278 343 421 422 471 506 555 590 693 714 750 847 998 1027 1124 1177 1223 1312 3023 3065 3074", "structure_Å": "C1 0.00 0.00 1.26; C2 -0.06 1.34 1.70; H3 0.36 1.79 2.60; C4 -1.95 2.01 2.06; H5 -1.81 2.81 2.79; C6 -3.03 1.09 2.14; H7 -3.76 1.09 2.96; C8 -2.94 -0.05 1.26; Ir(s) -1.44 -0.89 0.22; Ir(s) 1.32 -0.89 0.10; Ir(s) -1.36 2.04 0.15; Ir(s) 1.38 1.90 0.06; Ir(s) -4.10 1.86 0.10; Ir(s) -4.16 -0.94 0.06"}}, "run_times": ["a search for a fragment's poses with the learned potential PET-MAD (88 atoms): 714 s on 16 vCPUs (Intel Xeon).", "a search for a step's saddles with the learned potential PET-MAD (88 atoms): 607 s on 16 vCPUs (AMD EPYC).", "rev-vdW-DF2 search for a saddle and its ends in our DFT code, with the learned potential PET-MAD choosing the steps, 2 runs (88 atoms): 444 to 913 s each on 16 vCPUs (AMD EPYC, Intel Xeon).", "rev-vdW-DF2 relaxation of a slab in our DFT code (80 atoms): 58 s on 16 vCPUs (Intel Xeon).", "rev-vdW-DF2 single point on a slab in our DFT code, with a search for lower electronic states, 3 runs (80 to 88 atoms): 29 to 646 s each on 16 vCPUs (AMD EPYC, Intel Xeon).", "r²SCAN+rVV10 single point on a slab in our DFT code, with a search for lower electronic states, 2 runs (80 to 88 atoms): 193 to 355 s each on 16 vCPUs (AMD EPYC, Intel Xeon).", "optB88-vdW single point on a slab in our DFT code, with a search for lower electronic states, 2 runs (80 to 88 atoms): 49 to 195 s each on 16 vCPUs (AMD EPYC, Intel Xeon).", "RPBE single point on a slab in our DFT code, with a search for lower electronic states, 2 runs (80 to 88 atoms): 56 to 64 s each on 16 vCPUs (AMD EPYC).", "searches for saddles and their ends with a learned potential, and not DFT (88 atoms): 10 s on one shared H100.", "rev-vdW-DF2 force constants of an adsorbate by finite differences in our DFT code, 2 runs (88 atoms): 467 to 1,085 s each on 16 vCPUs (AMD EPYC, Intel Xeon)."]}